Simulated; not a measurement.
{"formula": "K3Mg2SnCl9", "space_group": "P-3m1", "property": "band gap", "method": {"name": "HSE06, without phonons or spin–orbit coupling, but for the values that name the coupling", "program": "dft"}, "notes": ["The change that spin–orbit coupling makes to the gap is from HSE06 made self-consistent with it."], "structure": {"cell": {"a": 7.151, "c": 9.162}, "sites": [["K", "1a", 0, 0, 0], ["K", "2d", "1/3", "2/3", 0.2932], ["Mg", "2d", "1/3", "2/3", 0.8448], ["Sn", "1b", 0, 0, 0.5], ["Cl", "3e", 0.5, 0, 0], ["Cl", "6i", 0.1715, 0.8285, 0.691]], "relaxed_in": "r²SCAN+rVV10", "starting_structure": "a calculated one from the Alexandria database"}, "values": {"band_gap_eV": 4.19, "gap_type": "indirect", "valence_top_at": "K", "conduction_bottom_at": "A", "least_direct_gap_eV": 4.51, "least_direct_gap_at": "M", "band_gap_with_spin_orbit_eV": 4.11, "least_direct_gap_with_spin_orbit_eV": 4.45}, "ground_state": {"method": "r²SCAN+rVV10", "program": "dft", "energy_above_hull_meV_per_atom": 65, "band_gap_eV": 3.75, "band_gap_with_spin_orbit_eV": 3.64, "magnetic_order": "none"}, "notes_on_the_results": {"on_the_method": {"known_error": "In our tests on ten ionic halides to which it gave 4 to 6 eV, HSE06 was 1.1 to 2.6 eV narrower than the measured band gap."}}, "run_times": {"this_property": ["HSE06 single point with band energies, 3 runs (15 atoms, 18 k-points): from 15 s (bands at 1 k-point) to 20 s (bands at 2 k-points) on 16 vCPUs (Intel Xeon), summing to 52 s.", "HSE06+SOC single point with band energies (15 atoms, 18 k-points, bands at 1 k-point): 82 s on 32 vCPUs (Intel Xeon).", "Together these used 58 vCPU-minutes."]}}